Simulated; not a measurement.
{"formula": "HgCdTeSe", "space_group": "R3m", "property": "point defect", "of": {"defect": "interstitial H"}, "method": {"name": "r²SCAN+rVV10 supercell at one k-point, searched from several starting structures in PBEsol, corrected for its size, and set against HSE06's band edges", "program": "VASP 6.6.1, with our DFT code for the band edges and the permittivity, and pydefect 0.10.1 for the correction", "known_error": "Hydrogen's levels were 0.07 eV from measured ones on average in eight semiconductors; formation energies were 0.5 eV off for Schottky and Frenkel pairs, nearly all in halides, and a like calculation of neutral oxygen vacancies was 0.8 eV off; those tests had no host whose gap r²SCAN closes."}, "notes": ["Charges from +1 to −1 were calculated, in a supercell of 48 atoms whose images lie 11.8 Å apart. There, at one mean-value k-point, away from Γ, VASP relaxed eleven defect structures with PBEsol, and then, with r²SCAN+rVV10, the best at each charge that the defect held. A relaxation stops, often at its first step in the second functional, once it is predicted to gain under 4 meV more in the first or 8 meV in the second, and that gain is counted. One that runs out of steps may have up to 50 meV left. The size correction (after Kumagai and Oba) uses a static permittivity of 13.4 to 15.1 by axis, from our DFT code's perturbation theory with r²SCAN. That functional gives this crystal next to no gap, so the permittivity is a rough one, from a coarse k-mesh that avoids the points of high symmetry.", "H₂ is taken as no richer than at 1000 K and 1 bar, and all else is at 0 K."], "caution": "Some of these results are doubtful; see the notes after them.", "values": {"host_band_gap_eV": 0.4, "stable_charges": [1, 0], "transition_levels": [{"charges": "+1/0", "above_valence_band_eV": 0.4, "below_conduction_band_eV": 0.0, "kind": "shallow donor"}], "formation_energy_with_fermi_level_at_valence_band_top_eV": {"+1": 1.01, "0": 1.41}, "formation_energy_with_fermi_level_in_mid_gap_eV": 1.21, "growth_for_these_energies": {"favours_the_defect": "most", "chemical_potentials_from_elements_at_0_K_eV": {"H": -0.71}, "in_equilibrium_with": ["H₂ gas at 1000 K and 1 bar"]}}, "structure": {"cell": {"a": 4.474, "c": 21.856}, "sites": [["Hg", "3a", 0, 0, 0], ["Cd", "3a", 0, 0, 0.4892], ["Te", "3a", 0, 0, 0.6189], ["Se", "3a", 0, 0, 0.122]], "relaxed_in": "r²SCAN+rVV10", "starting_structure": "a calculated one from the Alexandria database"}, "ground_state": {"method": "r²SCAN+rVV10", "program": "our DFT code", "energy_above_hull_meV_per_atom": 41, "magnetic_order": "none"}, "notes_on_the_results": {"notes": ["Aligned by the mean electrostatic potential, HSE06's valence-band top lies 0.19 eV below r²SCAN+rVV10's, and its conduction-band bottom 0.21 eV above r²SCAN+rVV10's, whose gap is 0.00 eV with the supercell's settings. Since its bands meet or nearly do, r²SCAN+rVV10's edges needn't be the same states as HSE06's, so whatever rests on them is rough. Spin–orbit coupling is left out, and may narrow that gap by up to a few tenths of an eV. Unless it is said below, a deep level stays put while those edges move, so its depth changes by that edge's shift.", "The level (+1/0) is shallow: no deeper state of its electron was found by a search that began in PBEsol, and a hydrogen-like model with a calculated band mass of 0.064 free-electron masses binds it by under 0.01 eV.", "At a charge of +1, it has 1 Se at 1.50 Å, and one Hg atom has moved 0.9 Å away from it.", "With the Fermi level at the valence-band top, the formation energy is 2.77 eV at a charge of −1. By these runs that charge is never stable, and in a larger cell the defect may not keep it.", "Only its likeliest places were calculated, so a lower one may have been missed. With so narrow a gap in r²SCAN the bands are far from parabolic, so the band mass is rough, and so is a shallow level's depth. Only the nearest neighbours are listed, so longer bonds may be left out.", "The remaining notes are on the crystal's structure and ground state.", "The ground state's bands, in r²SCAN+rVV10, touch or overlap only slightly, and that functional can close a real gap."]}, "run_times": {"this_property": ["Our DFT code, r²SCAN single point, 2 runs (4 atoms): 7 s (108 k-points) and 29 s (1,728 k-points) on 4 vCPUs (AMD EPYC).", "Our DFT code, r²SCAN single point with band energies, 2 runs (4 atoms, 392 k-points): 11 s (bands at 3 k-points) and 26 s (bands at 180 k-points) on 4 vCPUs (AMD EPYC).", "Our DFT code, r²SCAN single point with band energies (4 atoms, 392 k-points, bands at 663 k-points): 16 s on 16 vCPUs (AMD EPYC).", "Our DFT code, HSE06 single point (4 atoms, 108 k-points): 21 s on 16 vCPUs (AMD EPYC).", "Our DFT code, HSE06 single point with band energies (4 atoms, 108 k-points, bands at 3 k-points): 17 s on 16 vCPUs (Intel Xeon 6975P-C).", "Our DFT code, r²SCAN single point with band energies (4 atoms, 196 k-points, bands at 4 k-points): 5 s on 4 vCPUs (Intel Xeon 6975P-C).", "Our DFT code, r²SCAN DFPT permittivity and Born charges with their ground state (4 atoms, 64 k-points): 6.3 min on 4 vCPUs (Intel Xeon Platinum 8124M).", "Our DFT code, r²SCAN DFPT Γ-point phonons with their ground state (4 atoms, 64 k-points): 31 s on one H100 GPU.", "pydefect, finite-size charge corrections, 11 runs: 1 to 3 s each on 4 vCPUs (AMD EPYC), summing to 24 s.", "Its runs, timed or not, include those on the perfect crystal, and any on an element, but not those behind its hull of competing phases."]}}